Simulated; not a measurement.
{"title": "A matched pair for the selective deposition of Si₃N₄: SiH₃(NSi₂H₆), with no inhibitor, on TiN(100) and on Si₃N₄", "precursor": "SiH₃(NSi₂H₆) [trisilylamine]", "series": ["Selective deposition: each precursor, with no inhibitor, on two surfaces. The first is bare TiN(100), and the second is amorphous Si₃N₄ with 4.3 NH₂ and 4.3 NH per nm²"], "method": "Plane-wave PAW DFT, on periodic slabs. Learned potentials quenched any glass and proposed the poses and paths, and r²SCAN+rVV10 refined the lowest, so it gives the structures, bond lengths and charges. The other functionals' energies are single points on those structures, with hybrids only where the slab has a gap. A lower pose or path may exist, and only a few sorts of first reaction were searched.", "known_errors": "Such calculations failed our test of whether they predict a measured selectivity. A kinetic rule, which we fixed beforehand, turned their energies into a call of growth on one surface, on the other, or with no selectivity. It was right for 22 of 50 published cases (44%), where always saying “no selectivity” is right for 25. Of the 25 selective cases it got 6 and had 3 backwards, and it called 9 of the other 25 selective. Where all the functionals agreed it was right for 19 of 38. On 24 further cases it got 11, as does that same guess. This tests the slabs, the energies and that rule together, and says nothing of any one energy's accuracy. The simpler comparisons of rates that are given here weren't tested themselves, and neither they nor the methods' agreement should be read as a forecast of whether or where a film grows. Each surface is one small, ideal patch, which is taken to stay as it is. A rate is that of the most reactive site that was found, however scarce, so a face with few such sites can seem as reactive as one with many. Steps, grain boundaries, dirt, later reactions, the precursor's decomposition in the gas and the growth of nuclei are left out, so a ratio of first steps' rates isn't a film's selectivity. This method's transition states missed our check against measurements: r²SCAN+rVV10 put 18 of 19, mostly of small molecules on silicon and metals, lower against the gas than experiments do, and was off by 0.38 eV on average (76% of their mean size, or 3.7 decades in a rate at 250 °C), and rev-vdW-DF2 by 0.30 eV (59%). A second check judged r²SCAN+rVV10's mean errors by pass marks that we fixed beforehand. Its measurements are mostly of small molecules, and its desorptions mostly of weakly bound ones, near 200 K. The 55 free-energy barriers to desorption from metals were 22% off, mostly too high, which passes, but is no better than guessing one value for all (rev-vdW-DF2 was 30% off, mostly too low, and misses). Without Au and Ag r²SCAN+rVV10's error is 32%, which would miss. The 31 on bare oxides and graphite were 18% off, which passes (rev-vdW-DF2 was 29% off, and misses). The 20 prefactors of desorption were 1.5 decades off, mostly too high, which only just passes, but is no better than guessing one value for all. The 16 free-energy barriers to a first reaction on metals were 26% off, mostly too low, which misses (rev-vdW-DF2 was 26% off, mostly too low, and misses). The 14 free-energy barriers to a layer's decomposition on metals were 51% off, mostly too high, which misses, and is no better than guessing one value for all (rev-vdW-DF2 was 50% off, and misses). The worst was four times too high, in a perfect layer that left its fragments no free site, and 3 more layers gave no value. The 10 chances that a precursor reacts at a collision were 4.2 decades off, too high in 8, which misses, and is no better than guessing one value for all (rev-vdW-DF2 was 4.0 decades off, too high in 8, and misses). About half of those references are our estimates from the dose that saturates a face, whereas the calculation is for its best site. The 12 chances that H₂ or CH₄ reacts at a collision with a metal were 1.6 decades off, too high in 12, which passes (rev-vdW-DF2 was 1.0 decades off, too high in 10, and passes). The 43 full layers' densities were 27% off, which misses. On metals the outcome was right for 42 of 43 molecules that react on heating, and 18 of 27 that leave whole, which misses. Another 5 of its slowest cases hadn't ended. No rate was checked for a precursor of Mo, Ru or Hf, on a native oxide, or for any precursor on a layer. The Si₃N₄ slab isn't in its lowest form. The values here count from the slab as it was prepared, unless they say otherwise.", "definitions": "Energies are electronic ones, in eV, with no zero-point term. A binding energy, a top and a reaction energy count from the surface and the molecule apart, and are negative where they lie lower. A reaction's top is its highest saddle, or what stands in for one, and its products may lie higher still. Its barrier is that top above the whole molecule's bound state, as it's given. No barrier was searched between that state and the gas or a path's start, so the desorption barrier is taken as the binding's size. A reaction's values are those of the site where its path was followed, and its product may lie lower at another. A table of the fastest reaction's rates takes each method's own fastest at each temperature. A star marks what is bound to the surface, and ·H a molecule or ligand that has taken up a hydrogen.", "rates": {"about": "Rates are by transition-state theory, from each named method's energies on r²SCAN+rVV10's structures, with a value for each temperature. The spread is the range of the methods' logarithms. rev-vdW-DF2 and optB88-vdW are close kin, so their agreement shows little. Gases are ideal, with their translation, rigid rotation, symmetry number and spin. Calculated vibrations are r²SCAN+rVV10's harmonic ones, of the whole molecule and of the surface's light atoms that it engages. A small imaginary one counts as real, and any under 50 cm⁻¹ is raised to that. Estimated vibrations come from a rule of ours, which turns a gas's rigid motions into soft vibrations and is fitted to calculated ones, so their prefactors are only typical ones. On 919 calculated states, most of them outside that fit, it misses the free energy's thermal part by 12% on average (about 13-fold in a rate at 280 °C), and by far more with bulky ligands, so it's shifted to match a like calculated state where there is one. Every site is taken to cover 0.2 nm², to match the calculated one, to ignore its neighbours and to trap each molecule that strikes it while it's empty. Desorption follows from that by detailed balance. “At once” marks a constant over kT/h, about 10¹³ s⁻¹, where this theory fails and no spread is given. A reaction's rate is how fast an unreacted site is converted for good, if that were its only reaction. A product can fall back until its by-product leaves, or until a further step uses it up, which is assumed to take a second. Only the time that a site spends unreacted is counted, so a rate can exceed that step's. An H atom that splits off an arriving molecule on a metal is assumed not to return. The rate includes the wait for a molecule, so it can't exceed the collisions, and methods that all reach that limit may still differ on the barrier. Tunnelling, other conformers and a weakly bound molecule's free gliding are left out, so the spread isn't the whole error. These are single steps on an ideal face, and not rates of growth.", "celsius": [150, 250, 350], "pressures_Pa": {"precursor": 10}}, "surfaces": {"TiN(100)": {"is": "bare TiN(100)", "work_function_eV": {"r²SCAN+rVV10": 2.79}}, "Si₃N₄": {"is": "amorphous Si₃N₄ with 4.3 NH₂ and 4.3 NH per nm²", "note": "This is one patch of 1.2 nm² of one glass, whose sites differ from each other and from other patches'. Its top has tetrahedra that share an edge, which may be unusually reactive.", "slab's_band_edges_from_the_vacuum_eV": {"r²SCAN+rVV10": {"highest_filled": -4.53, "lowest_empty": -0.76}, "HSE06-D3(BJ)": {"highest_filled": -5.15, "lowest_empty": -0.75}}}}, "precursor_on_the_clean_surfaces": {"TiN(100)": {"cell": "1.16 nm², 104 atoms before the gas, 3×3 k-points and 510 eV", "whole_molecule": {"held_by": "1 bond between its Si and the face's N, 2 bonds between its H and the face's Ti and 1 bond between its N and the face's Ti", "shortest_distances_Å": {"its Si to the face's N": 1.75, "its H to the face's Ti": 1.98, "its N to the face's Ti": 2.41}, "its_most_stretched_bond": "Si–H, by 10%", "bader_charge_of_the_bound_molecule_e": 0.05, "binding_energy_eV": {"r²SCAN+rVV10": -1.9, "rev-vdW-DF2": -1.55, "optB88-vdW": -1.6, "spread": "0.35 eV (18%)"}, "vibrations": "calculated", "desorption": {"log10_prefactor_per_second_at_250_C": 20.7, "log10_rate_constant_per_second": {"r²SCAN+rVV10": [-1.2, 3.0, 5.8], "rev-vdW-DF2": [3.0, 6.4, 8.6], "optB88-vdW": [2.4, 5.9, 8.3], "spread": [4.2, 3.4, 2.8]}}}, "fastest_reaction_by_r²SCAN+rVV10_at_250_C": {"equation": "SiH₃(NSi₂H₆) → SiH₂(NSi₂H₆)* + H*", "doubts": ["Some of these results are doubtful; see the notes after them."], "sort": "scission of its Si–H bond", "lengths_at_its_top_Å": {"Si–H, parting": 3.23}, "bader_charge_of_the_gas's_atoms_at_its_end_e": -0.81, "barrier_eV": {"r²SCAN+rVV10": 1.03, "rev-vdW-DF2": 1.08, "optB88-vdW": 1.05, "spread": "0.05 eV (5%)"}, "top_eV": {"r²SCAN+rVV10": -0.88, "rev-vdW-DF2": -0.47, "optB88-vdW": -0.55, "spread": "0.41 eV (47%)"}, "reaction_energy_eV": {"r²SCAN+rVV10": -1.28, "rev-vdW-DF2": -0.83, "optB88-vdW": -0.92, "spread": "0.45 eV (35%)"}, "vibrations": "calculated", "log10_prefactor_per_second_at_250_C": 13.1, "notes_on_the_results": {"doubts": ["By r²SCAN+rVV10 at 250 °C its H could return within a second, so its rate holds only if that H is carried off."]}}, "log10_rate_of_the_fastest_reaction_per_site_per_second": {"r²SCAN+rVV10": [2.0, 3.9, 3.9], "rev-vdW-DF2": [1.4, 1.6, 0.8], "optB88-vdW": [1.8, 2.3, 1.4], "spread": [0.6, 2.3, 3.1]}, "other_reactions": [{"equation": "SiH₃(NSi₂H₆) → SiH₃* + NSi₂H₆*", "doubts": ["Some of these results are doubtful; see the notes after them."], "r²SCAN+rVV10": {"top_eV": -1.86, "reaction_energy_eV": -1.86}, "notes_on_the_results": {"doubts": ["Its top is a constrained structure, and no saddle.", "At 250 °C its product mostly falls back."]}}]}, "Si₃N₄": {"cell": "1.16 nm², 105 atoms before the gas, 1×1 k-points and 510 eV", "whole_molecule": {"held_by": "no bond or hydrogen bond, going by distances", "shortest_distances_Å": {"its Si to the face's N": 2.56}, "its_most_stretched_bond": "Si–N, by 3%", "bader_charge_of_the_bound_molecule_e": -0.05, "binding_energy_eV": {"r²SCAN+rVV10": -0.69, "rev-vdW-DF2": -0.64, "optB88-vdW": -0.81, "HSE06-D3(BJ)": -0.91, "ωB97M-V": -0.79, "spread": "0.27 eV (39%)"}, "vibrations": "calculated", "desorption": {"log10_prefactor_per_second_at_250_C": 17.5, "log10_rate_constant_per_second": {"r²SCAN+rVV10": [10.5, 11.9, 12.8], "rev-vdW-DF2": [11.2, 12.4, "at once"], "optB88-vdW": [9.1, 10.7, 11.8], "HSE06-D3(BJ)": [7.9, 9.8, 11.0], "ωB97M-V": [9.4, 11.0, 12.0], "spread": [3.3, 2.6, null]}}}, "fastest_reaction_by_r²SCAN+rVV10_at_250_C": {"equation": "N–H* + SiH₃(NSi₂H₆) → N–SiH₂(NSi₂H₆)* + H₂", "doubts": ["Some of these results are doubtful; see the notes after them."], "sort": "exchange of its H with the face's N–H", "lengths_at_its_top_Å": {"N–H, parting": 1.02, "Si–H, parting": 1.5, "H–H, forming": 2.61, "Si–N, forming": 1.99}, "barrier_eV": {"r²SCAN+rVV10": 0.95, "rev-vdW-DF2": 0.97, "optB88-vdW": 1.08, "HSE06-D3(BJ)": 1.01, "ωB97M-V": 1.23, "spread": "0.28 eV (29%)"}, "top_eV": {"r²SCAN+rVV10": 0.26, "rev-vdW-DF2": 0.34, "optB88-vdW": 0.27, "HSE06-D3(BJ)": 0.09, "ωB97M-V": 0.45, "spread": "0.36 eV (138%)"}, "reaction_energy_with_the_by_product_in_the_gas_eV": {"r²SCAN+rVV10": -0.98, "rev-vdW-DF2": -0.9, "optB88-vdW": -1.07, "HSE06-D3(BJ)": -1.08, "ωB97M-V": -1.04, "spread": "0.18 eV (18%)"}, "desorption_barrier_of_the_by_product_eV": {"r²SCAN+rVV10": 0.08, "rev-vdW-DF2": 0.09, "optB88-vdW": 0.11, "HSE06-D3(BJ)": 0.11, "ωB97M-V": 0.1, "spread": "0.03 eV"}, "vibrations": "calculated and estimated", "log10_prefactor_per_second_at_250_C": 12.1, "notes_on_the_results": {"doubts": ["Another proposed path, which might be lower, came to nothing in DFT.", "Its top has no imaginary vibration among the atoms that were moved, so it's very flat, or needs more of the face to move."]}}, "log10_rate_of_the_fastest_reaction_per_site_per_second": {"r²SCAN+rVV10": [-4.6, -4.0, -3.5], "rev-vdW-DF2": [-5.5, -4.7, -4.1], "optB88-vdW": [-4.0, -3.5, -3.1], "HSE06-D3(BJ)": [-2.3, -2.1, -2.0], "ωB97M-V": [-5.5, -4.7, -4.1], "spread": [3.2, 2.6, 2.1]}, "other_reactions": [{"equation": "N–H* + SiH₃(NSi₂H₆) → N–SiH₃* + disilazane", "r²SCAN+rVV10": {"top_eV": 0.32, "reaction_energy_with_the_by_product_in_the_gas_eV": -0.24}}]}}, "comparison": {"about": "These are calculated steps on ideal slabs, and no forecast of whether or where a film grows, even where the methods agree. A rule that we built on such steps called 22 of 50 published cases of selective deposition rightly (44%), where always saying “no selectivity” gets 25. What follows comes from the same states as the rates above. The precursor's uptake is how often an empty site gains it for at least a second. Where the bound molecule stays that long, every collision is assumed to count, less any that a calculated saddle before that state turns back. Otherwise it's the collisions times the chance of its likeliest reaction that leaves its central atom there. It has a range where a product can fall back or carry that atom off, or where the whole molecule, if it ignored its neighbours, would fill most sites but leaves within a second, as the further step that uses that state up takes a second or no time. Where r²SCAN+rVV10 has a by-product leave within that second, its calculated exit is the further step, and gives no range.", "log10_of_the_precursor's_uptake_on_TiN(100)_over_that_on_Si₃N₄": {"r²SCAN+rVV10": [9.0, 8.3, 7.4], "rev-vdW-DF2": ["8.3 to 9.9", "6.3 to 9.0", "5.0 to 8.4"], "optB88-vdW": [7.7, "5.8 to 7.8", "4.6 to 7.4"], "spread": [2.2, 2.5, 2.8]}, "at_250_C": "By r²SCAN+rVV10, on TiN(100) the precursor is taken up by reacting (SiH₃(NSi₂H₆) → SiH₂(NSi₂H₆)* + H*), at about 10^4 s⁻¹. On TiN(100) that holds only if the H that it loses doesn't return. On Si₃N₄ the precursor is taken up by reacting (N–H* + SiH₃(NSi₂H₆) → N–SiH₂(NSi₂H₆)* + H₂), at about 10^-4 s⁻¹. On Si₃N₄ that reaction may have an easier way than the one that is given, so the rate may be too low. Its calculated uptake is at least tenfold faster on TiN(100) by all 3 methods."}, "run_times": {"about": "Measured hours of all the calculations that this pair draws on, most of which other records share. A card is a GPU.", "programs": ["dft", "dft", "PET-MAD-S 1.6.0", "simple-dftd3 1.7"], "r²SCAN+rVV10": {"core_hours": 340.65}, "rev-vdW-DF2": {"core_hours": 25.24}, "optB88-vdW": {"core_hours": 34.3}, "HSE06-D3(BJ)": {"core_hours": 13.93}, "ωB97M-V": {"core_hours": 25.45, "card_hours": 0.01}, "searches, and other runs": {"core_hours": 109.59, "card_hours": 0.08}}}